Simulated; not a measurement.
{"formula": "AgBSe2", "space_group": "I-42d", "property": "point defect", "of": {"defect": "interstitial B"}, "method": {"name": "r²SCAN supercell at one k-point, searched from several starting structures in PBEsol, corrected for its size, and set against HSE06's band edges", "program": "VASP 6.6.1, with our DFT code for the band edges and the permittivity, and pydefect 0.10.1 for the correction"}, "notes": ["Charges from +3 to −1 were calculated, in a supercell of 48 atoms whose images lie 10.2 Å apart. There, at one mean-value k-point, away from Γ, VASP relaxed eight defect structures with PBEsol, and then, with r²SCAN, the best at each charge that the defect held. A relaxation stops, often at its first step in the second functional, once it is predicted to gain under 4 meV more in the first or 8 meV in the second, and that gain is counted. One that runs out of steps may have up to 50 meV left. The size correction (after Kumagai and Oba) uses a static permittivity of 9.3 to 10.8 by axis.", "Each charge's spin was chosen at a k-point that splits degenerate levels, and in PBEsol unless another came close there, so a higher one may be the true one. Only its likeliest places were calculated, so a lower one may have been missed. Only the nearest neighbours are listed, so longer bonds may be left out.", "The remaining notes are on the crystal's structure and ground state.", "r²SCAN puts Cu's and Ag's filled d levels too high, so such a compound's gap is typically 0.6 to 1.1 eV too narrow, and can close."], "caution": "Some of these results are doubtful; see the notes after them.", "values": {"stable_charges": null, "transition_levels": null, "formation_energy_with_fermi_level_at_valence_band_top_eV": null, "formation_energy_with_fermi_level_in_mid_gap_eV": null}, "structure": {"cell": {"a": 5.79, "c": 9.119}, "sites": [["Ag", "4a", 0, 0, 0], ["B", "4b", 0, 0, 0.5], ["Se", "8d", 0.3302, 0.25, 0.125]], "relaxed_in": "r²SCAN", "starting_structure": "a calculated one from the Alexandria database"}, "ground_state": {"method": "r²SCAN", "program": "our DFT code", "energy_above_hull_meV_per_atom": 54, "magnetic_order": "none"}, "notes_on_the_results": {"notes": ["The band edges are HSE06's, by our DFT code, 2.6 eV apart. Aligned by the mean electrostatic potential, HSE06's valence-band top lies 0.35 eV below r²SCAN's, and its conduction-band bottom 0.13 eV above r²SCAN's, whose gap is 2.13 eV with the supercell's settings. Unless it is said below, a deep level stays put while those edges move, so its depth changes by that edge's shift.", "The defect's levels aren't settled, since at a charge of +3 and −1 the whole cell rearranged. Started from the same rearrangement, the perfect supercell gains nothing that matters in PBEsol, so the rearrangement is the defect's own, and reaches too far for this cell.", "The study goes on without counting those runs of the defect, so none of the numbers below is settled. That leaves no calculated state at a charge of +3 and −1, though one there may be stable. It may lie far lower, so any formation energy below may be far too high, and any charge beyond those that were calculated is a guess. As the Fermi level rises through the gap, the defect's charge goes from +2 to +1, then 0. (+2/+1) lies 0.89 eV above the valence-band top and 1.73 eV below the conduction-band bottom. (+1/0) lies 1.58 eV above the valence-band top and 1.04 eV below the conduction-band bottom.", "At a charge of +2, with one unpaired electron and 43% of the atoms' spin on one B, it has 2 Se at 1.95 to 2.00 Å and 2 Ag at 2.21 to 2.27 Å. At a charge of +1, it has 2 Se at 2.04 to 2.07 Å and 2 Ag at 2.13 to 2.32 Å, and one Ag atom has moved 1.1 Å away from it. At a charge of 0, with one unpaired electron and 51% of the atoms' spin on one B and one Ag, it has 2 Se at 2.05 to 2.13 Å and 2 Ag at 2.20 Å, and one Ag atom has moved 1.0 Å off its site.", "Formation energy, not settled: 4.92 eV with the Fermi level in mid-gap (2.73 eV at the valence-band top and 5.20 eV at the conduction-band bottom), under the conditions of growth that favour the defect most, with a chemical potential, counted from the element at 0 K, of −0.37 eV for B, in equilibrium with solid BSe from our own calculations and solid BSe₂ from the Materials Project. These energies put the crystal 54 meV per atom above its competing phases of other formulas, so it is taken as level with them, which narrows the chemical potentials' range or fixes them.", "At a charge of 0 the defect can capture a hole from the valence-band top, which frees 1.58 eV. Its luminescence isn't settled, since its levels aren't, so these numbers are only for information. The atoms then move, by 6.6 amu^½ Å in mass-weighted distance, and give 0.36 eV to phonons, so the emission peaks at 1.22 eV. Of that relaxation, 0.07 eV is the correction for the cell's size, mostly for the ions' polarisation beyond it. The motion and its forces are only those within the cell. By the forces that set off that motion, the phonons' mean energy is 22 meV, and so the Huang–Rhys factor is 16. That makes the band 0.21 eV wide at half its height in the cold, and 0.33 eV at 300 K. The two states' parabolas cross 1.0 eV up, which is the classical barrier to capture without light. Any error in HSE06's gap passes into these energies.", "At a charge of +3 and −1 at least one starting structure didn't settle, or rearranged the whole cell, and is left out.", "These further numbers aren't settled. States at a charge of +3 and −1 aren't counted, since the whole cell rearranged. If they are counted, then by r²SCAN's own states, at +3, +2, +1, 0 and −1, (+3/−1) lies 0.60 eV above the valence-band top. The formation energy in mid-gap is then 2.66 eV, under the conditions of growth that favour the defect most."], "on_the_method": {"known_error": "This sort of defect wasn't checked systematically, but donors' levels deeper than 0.1 eV were 0.4 eV from measured ones on average, and anion vacancies' 0.6 eV; formation energies were 0.5 eV off for Schottky and Frenkel pairs, nearly all in halides, and a like calculation of neutral oxygen vacancies was 0.8 eV off."}}, "run_times": {"this_property": ["Our DFT code, r²SCAN single point (8 atoms, 75 k-points): 8 s on 4 vCPUs (Intel Xeon Platinum 8488C).", "Our DFT code, HSE06 single point with band energies (8 atoms, 75 k-points, bands at 5 k-points): 72 s on 16 vCPUs (Intel Xeon).", "Our DFT code, r²SCAN single point with band energies (8 atoms, 5×5×5 k-mesh, bands at 4 k-points): 7 s on 4 vCPUs (Intel Xeon).", "Our DFT code, r²SCAN DFPT Γ-point phonons, permittivity and Born charges with their ground state (8 atoms, 5×5×5 k-mesh, further k-points of its own for the field's response): 32 s on 16 vCPUs (AMD EPYC).", "pydefect, finite-size charge corrections, 13 runs: 2 to 3 s each on 4 vCPUs (AMD EPYC), summing to 33 s.", "Its runs, timed or not, include those on the perfect crystal, and any on an element, but not those behind its hull of competing phases."]}}